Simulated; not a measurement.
{"formula": "TlAgAu2F8", "space_group": "I-4", "property": "refractive index and optical absorption", "method": {"name": "r²SCAN by independent particles, moved to HSE06's gap, without excitons, local fields, phonons or spin–orbit coupling", "program": "dft", "known_error": "In our tests on 54 crystals with direct gaps over 1.2 eV, it missed the refractive index measured below the gap by 3% on average, while Abbe numbers were about a quarter too high, and absorption near the edge was often only half the measured."}, "notes": ["If p, d or f levels of Tl and Au form a band edge, spin–orbit coupling mixes them, which can brighten a weak or forbidden transition, though not one that parity forbids.", "If this gap lies between the filled and the empty d levels of Ag and Au, excitations within that shell can absorb light far below it.", "The onsets share the error of HSE06's gap. In our one test on a compound with trivalent Cu, Ag or Au, the mixed-valent AgO, HSE06's gap was a few tenths of an eV narrower than the measured one, though it often overstates other metals' gaps between d levels.", "In our tests on five halides of Tl or Pb, HSE06's gap with the coupling was 0.4 to 1.0 eV narrower than the measured one.", "Coordinates of k are in the reciprocal axes of the conventional cell.", "The remaining notes are on the crystal's structure and ground state.", "r²SCAN puts Cu's and Ag's filled d levels too high, so such a compound's gap is typically 1 to 2 eV too narrow, and can close."], "caution": "Some of these results are doubtful; see the notes after them.", "structure": {"cell": {"a": 6.061, "c": 10.113}, "sites": [["Tl", "2a", 0, 0, 0], ["Ag", "2c", 0, 0.5, 0.25], ["Au", "2b", 0, 0, 0.5], ["Au", "2d", 0, 0.5, 0.75], ["F", "8g", 0.0712, 0.3099, 0.492], ["F", "8g", 0.1695, 0.7755, 0.7542]], "relaxed_in": "r²SCAN", "starting_structure": "a calculated one from the Alexandria database"}, "values": {"refractive_index_at_long_wavelengths": 1.94, "electronic_permittivity": 3.75, "refractive_index_at_589_nm": 2.07, "refractive_index_at_589_nm_by_polarisation": {"across c": 2.23, "along c": 1.7}, "birefringence_at_long_wavelengths": 0.392, "birefringence_at_589_nm": 0.534, "abbe_number": 6.6, "onset_of_direct_absorption_at_1_per_μm_eV": 3.04, "onset_above_band_gap_eV": 0.02, "onset_of_direct_absorption_at_10_per_μm_eV": 3.06, "direct_absorption_at_589_nm_per_μm": 0, "efficiency_of_an_ideal_solar_cell_0.5_μm_thick_by_direct_absorption_percent": 4.1}, "ground_state": {"method": "r²SCAN", "program": "dft", "energy_above_hull_meV_per_atom": 57, "magnetic_order": "none"}, "notes_on_the_results": {"notes": ["Every transition is moved up by 1.19 eV, which makes the least direct gap 3.04 eV, as in HSE06. The band gap in HSE06 is 3.02 eV, and without phonons nothing is absorbed between the two.", "The transition across r²SCAN's least direct gap, at the zone-boundary point k = (0.5, 0.5, 0), is forbidden or nearly so: its Kane energy 2|p|²/m is under 0.01 eV. No transition at that point up to 3.0 eV higher has a mean Kane energy of 1 eV. But absorption is strong just above that gap, so the transition across the least direct gap doesn't describe the edge.", "Up to 10 eV, the mean ε₂, smoothed by 0.1 eV, has peaks of 5.6 at 3.2 eV, 2.8 at 6.6 eV and 5.0 at 7.6 eV.", "Sunlight (AM1.5G) offers 1.8 mA/cm² above the band gap of 3.02 eV, of which a film 500 nm thick on a mirror, with no reflection at its front, absorbs 1.6. With only the radiative loss of a perfect absorber with that gap, a film's efficiency would be 4.1%.", "Spin–orbit coupling, which is left out, widens the least direct gap by 0.06 eV, and may move the onsets by as much.", "In hindsight, the test on AgO probably shows no error of HSE06's."]}, "run_times": {"this_property": ["HSE06 single point with band energies (12 atoms, 4×4×4 k-mesh, bands at 1 k-point): 25 s on 16 vCPUs (Intel Xeon).", "r²SCAN single point with independent-particle optics (12 atoms, 5×5×5 k-mesh, 102 bands, k·p interpolation between the k-points): 58 s on 4 vCPUs (Intel Xeon).", "r²SCAN single point with independent-particle optics (12 atoms, 5×5×5 k-mesh, 1 k-point for the optics, 19 empty bands): 29 s on 4 vCPUs (Intel Xeon).", "Together these used 12 vCPU-minutes."]}}